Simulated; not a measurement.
{"formula": "KCrTeO6", "space_group": "P312", "property": "relaxed structure and formation energy", "method": {"name": "r²SCAN", "program": "dft", "known_error": "On oxides and halides in our tests, it missed measured formation enthalpies by 0.07 eV per atom and volumes by 1% on average. Its competing phases and elements may have used any of our builds. Put on one zero, their energies agreed within 0.13 meV per atom in nine of ten, but about one magnetic run in fifty ended in another state."}, "notes": ["A learned potential took the relaxation's first steps, and DFT finished it. No distortion of lower symmetry was looked for, except any that an order of spins or orbitals brings, so the crystal may be unstable against one.", "The values with spin–orbit coupling rest on a further run, with no atom moved and the spins started along c. All the others leave it out.", "The hull is built from a list of measured and predicted phases of these elements, in the same method. Most of those were relaxed by a learned potential and then loosely by DFT, which in a few left the potential's cell as it was.", "In our tests the cohesive energies of 22 transition metals missed by 0.4 eV per atom on average, and a compound carries its elements' errors in proportion.", "Our list of phases has no other structure of this formula, so none was compared.", "Its gap is called direct or indirect in the zone of the magnetic cell, which is twice as large as the crystal's primitive cell and folds its bands.", "r²SCAN can choose the wrong magnetic order, or give one to a crystal that really has none."], "caution": "Some of these results are doubtful; see the notes after them.", "structure": {"cell": {"a": 5.095, "c": 5.933}, "sites": [["K", "1a", 0, 0, 0], ["Cr", "1d", "1/3", "2/3", 0.5], ["Te", "1f", "2/3", "1/3", 0.5], ["O", "6l", 0.0099, 0.4052, 0.6831]], "relaxed_in": "r²SCAN", "before_relaxation": {"source": "a calculated one from the Alexandria database", "space_group": "P312", "cell": {"a": 5.173, "c": 6.04}, "sites": [["K", "1a", 0, 0, 0], ["Cr", "1d", "1/3", "2/3", 0.5], ["Te", "1f", "2/3", "1/3", 0.5], ["O", "6l", 0.0089, 0.4042, 0.6829]]}}, "values": {"formation_energy_eV_per_atom": -1.555, "energy_above_hull_meV_per_atom": 89, "cohesive_energy_eV_per_atom": 4.18, "band_gap_eV": 0.87, "gap_is_direct": false, "least_direct_gap_eV": 0.92, "density_g_per_cm3": 3.92, "volume_Å3_per_atom": 14.82, "magnetic_order": "antiferromagnetic", "kind_of_order_is_decided_in_this_method": true, "net_moment_μB_per_formula_unit": 0.0, "formation_energy_with_spin_orbit_eV_per_atom": -1.547, "band_gap_with_spin_orbit_eV": 0.86, "dimensions_of_bonding": 3, "is_polar": false, "nearest_neighbours_Å": {"Cr–O": 1.86, "Te–O": 1.93, "K–O": 2.77}, "neighbours": {"K": "6 O at 2.77 Å [KO₆ octahedron, angles 79 to 102°; 6 more O at 3.59 Å]", "Cr": "6 O at 1.86 Å [CrO₆ octahedron, angles 80 to 104°]", "Te": "6 O at 1.93 Å [TeO₆ octahedron, angles 77 to 103°]", "O": "1 Cr at 1.86 Å, 1 Te at 1.93 Å (Cr–O–Te 102°) and 1 K at 2.77 Å"}, "lowest_mixture_of_other_formulas": [{"formula": "K2CrTe3O12", "space_group": "C2/m", "share_of_atoms": 0.571, "formation_energy_eV_per_atom": -1.465, "structure_is_by_analogy": true}, {"formula": "KCr3O8", "space_group": "C2/m", "share_of_atoms": 0.191, "formation_energy_eV_per_atom": -2.062, "structure_is_from": "the Materials Project"}, {"formula": "K2Cr2O7", "space_group": "C2/c", "share_of_atoms": 0.175, "formation_energy_eV_per_atom": -2.031, "structure_is_from": "the Materials Project"}, {"formula": "TeO3", "space_group": "R-3c", "share_of_atoms": 0.064, "formation_energy_eV_per_atom": -0.932, "structure_is_from": "the Materials Project"}], "energy_above_that_mixture_meV_per_atom": 89}, "notes_on_the_results": {"notes": ["Through its 6 O, Cr shares edges with 3 Te. Through its 6 O, Te shares edges with 3 Cr. That count leaves out K.", "The formation energy is relative to bcc K, antiferromagnetic bcc Cr, trigonal Te and O₂ molecules.", "Without a U, the gap in r²SCAN of a compound with moments on an open d shell can be several times too narrow."]}, "run_times": {"relaxation_and_ground_state": ["The learned potential PET-OMat, first guess at the structure, which DFT may not use (9 atoms): 9 s on 4 vCPUs (AMD EPYC).", "r²SCAN single point, 9 runs: from 9 s (9 atoms, 150 k-points, light settings) to 41 s (9 atoms, 8×8×8 k-mesh, spin-polarised) on 4 vCPUs (Intel Xeon), summing to 3.5 min.", "r²SCAN single point, 4 runs (spin-polarised): from 14 s (18 atoms, 90 k-points, light settings) to 45 s (18 atoms, 256 k-points) on 16 vCPUs (Intel Xeon), summing to 1.7 min.", "r²SCAN relaxation (9 atoms, 150 k-points, spin-polarised, 7 steps): 20 s on 16 vCPUs (Intel Xeon).", "r²SCAN single point with band energies, 4 runs (18 atoms, spin-polarised): from 13 s (45 k-points, bands at 13 k-points) to 1.7 min (256 k-points, bands at 35 k-points) on 16 vCPUs (Intel Xeon), summing to 3.9 min.", "r²SCAN+SOC single point with band energies (18 atoms, 45 k-points, bands at 13 k-points): 31 s on 16 vCPUs (Intel Xeon).", "Together these used 2.0 vCPU-hours."]}}